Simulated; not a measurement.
{"formula": "BaCa(CO3)2", "space_group": "P321", "property": "point defect", "of": {"defect": "V on Ca's site"}, "method": {"name": "r²SCAN supercell at one k-point, searched from several starting structures in PBEsol, corrected for its size, and set against HSE06's band edges", "program": "VASP 6.6.1, with our DFT code for the band edges and the permittivity, and pydefect 0.10.1 for the correction", "known_error": "Twenty-nine levels of Ti to Cu, nearly all in tetrahedral semiconductors, were 0.2 eV from measured ones on average, but both in gaps of over 3.5 eV were 0.8 too high; formation energies were 0.5 eV off for Schottky and Frenkel pairs, nearly all in halides, and a like calculation of neutral oxygen vacancies was 0.8 eV off."}, "notes": ["Charges from +3 to −3 were calculated, in a supercell of 90 atoms whose images lie 10.6 Å apart. There, at one mean-value k-point, away from Γ, VASP relaxed 41 defect structures with PBEsol, and then, with r²SCAN, the best at each charge that the defect held. A relaxation stops, often at its first step in the second functional, once it is predicted to gain under 4 meV more in the first or 8 meV in the second, and that gain is counted. One that runs out of steps may have up to 50 meV left. The size correction (after Kumagai and Oba) uses a static permittivity of 7.0 to 7.9 by axis.", "Only the nearest neighbours are listed, so longer bonds may be left out.", "The remaining notes are on the crystal's structure and ground state.", "The gap in r²SCAN is typically 20 to 30% too narrow, by our tests."], "caution": "Some of these results are doubtful; see the notes after them.", "structure": {"cell": {"a": 8.69, "c": 6.125}, "sites": [["Ba", "3e", 0.3122, 0, 0], ["Ca", "3f", 0.6387, 0, 0.5], ["C", "2c", 0, 0, 0.2656], ["C", "2d", "1/3", "2/3", 0.1833], ["C", "2d", "1/3", "2/3", 0.6439], ["O", "6g", 0.0051, 0.8547, 0.2593], ["O", "6g", 0.1791, 0.6539, 0.1807], ["O", "6g", 0.1902, 0.5139, 0.6401]], "relaxed_in": "r²SCAN", "starting_structure": "a measured one from the Crystallography Open Database"}, "values": {"stable_charges": null, "transition_levels": null, "formation_energy_with_fermi_level_at_valence_band_top_eV": null, "formation_energy_with_fermi_level_in_mid_gap_eV": null}, "ground_state": {"method": "r²SCAN", "program": "our DFT code", "energy_above_hull_meV_per_atom": 0, "magnetic_order": "none"}, "notes_on_the_results": {"notes": ["The band edges are HSE06's, by our DFT code, 6.1 eV apart. Aligned by the mean electrostatic potential, HSE06's valence-band top lies 0.88 eV below r²SCAN's, and its conduction-band bottom 0.47 eV above r²SCAN's, whose gap is 4.75 eV with the supercell's settings. Unless it is said below, a deep level stays put while those edges move, so its depth changes by that edge's shift.", "The defect's levels aren't settled, since at a charge of +3, +2, +1, −1 and −3 a run didn't finish or didn't settle.", "The study goes on without counting those runs of the defect, so none of the numbers below is settled. That leaves no calculated state at a charge of +3 and +2, though one there may be stable. It may lie far lower, so any formation energy below may be far too high, and any charge beyond those that were calculated is a guess. As the Fermi level rises through the gap, the defect's charge goes from +1 to 0, then −1, then −2. (+1/0) lies 3.04 eV above the valence-band top and 3.05 eV below the conduction-band bottom. (0/−1) lies 4.61 eV above the valence-band top and 1.49 eV below the conduction-band bottom. (−1/−2) lies 4.76 eV above the valence-band top and 1.34 eV below the conduction-band bottom.", "At a charge of +1, with two unpaired electrons and 95% of the atoms' spin on one V, it has 6 O at 1.97 to 2.20 Å, where Ca had 8 O at 2.37 to 2.58 Å (of which 2 O are now 3.24 to 3.60 Å away), and lies 0.6 Å off the site, and 2 O atoms have moved 1.1 Å off their sites. At a charge of 0, with three unpaired electrons and 97% of the atoms' spin on one V, it has 6 O at 2.09 to 2.28 Å, where Ca had 8 O at 2.37 to 2.58 Å (of which 2 O are now 3.30 to 3.56 Å away), and lies 0.5 Å off the site, and 2 O atoms have moved 0.9 to 1.0 Å off their sites. At a charge of −1, with two unpaired electrons and 95% of the atoms' spin on one V, it has 6 O at 1.91 to 2.26 Å, where Ca had 8 O at 2.37 to 2.58 Å (of which 2 O are now 3.35 to 3.45 Å away), and lies 0.5 Å off the site, and 2 O atoms have moved 1.0 Å off their sites. At a charge of −2, with three unpaired electrons and 96% of the atoms' spin on one V, it has 6 O at 2.03 to 2.39 Å, where Ca had 8 O at 2.37 to 2.58 Å (of which 2 O are now 3.35 to 3.49 Å away), and lies 0.5 Å off the site, and 2 O atoms have moved 0.8 Å off their sites.", "Formation energy, not settled: 1.87 eV with the Fermi level in mid-gap (−1.17 eV at the valence-band top and −0.96 eV at the conduction-band bottom), under the conditions of growth that favour the defect most, with chemical potentials, counted from the elements at 0 K, of −3.80 eV for V and −6.03 eV for Ca, in equilibrium with elemental C, solid CaCO₃ from the Materials Project, solid CO₂ from the Materials Project and solid V₈O₁₅ from the Materials Project. Where the energy is below zero, the defect would form until it had moved the Fermi level.", "At a charge of +1 the defect can capture an electron from the conduction-band bottom, which frees 3.05 eV. Its luminescence isn't settled, since its levels aren't, so these numbers are only for information. The atoms then move, by 3.0 amu^½ Å in mass-weighted distance, and give 1.25 eV to phonons, so the emission peaks at 1.80 eV. Of that relaxation, 0.43 eV is the correction for the cell's size, mostly for the ions' polarisation beyond it. The motion and its forces are only those within the cell. By the forces that set off that motion, the phonons' mean energy is 88 meV, and so the Huang–Rhys factor is 14. That makes the band 0.78 eV wide at half its height in the cold, and 0.81 eV at 300 K. The two states' parabolas cross 0.65 eV up, which is the classical barrier to capture without light. Any error in HSE06's gap passes into these energies.", "At a charge of +3, +2, +1, −1, −2 and −3 at least one starting structure didn't settle, or rearranged the whole cell, and is left out. Where V has a partly filled d or f shell, its levels are less sure, since r²SCAN misplaces such a shell.", "Another form of this crystal is 3 meV per atom lower, so this one may be unstable to a distortion that this supercell can't hold."]}, "run_times": {"this_property": ["Our DFT code, r²SCAN single point (30 atoms, 36 k-points): 22 s on 4 vCPUs (AMD EPYC).", "Our DFT code, HSE06 single point (30 atoms, 18 k-points): 71 s on 16 vCPUs (AMD EPYC).", "Our DFT code, r²SCAN single point with band energies (30 atoms, 60 k-points, bands at 4 k-points): 23 s on 4 vCPUs (AMD EPYC).", "Our DFT code, r²SCAN DFPT Γ-point phonons, permittivity and Born charges with their ground state (30 atoms, 36 k-points, further k-points of its own for the field's response): 93 s on 16 vCPUs (AMD EPYC).", "pydefect, finite-size charge corrections, 24 runs: 2 to 4 s each on 4 vCPUs, summing to 57 s.", "Its runs, timed or not, include those on the perfect crystal, and any on an element, but not those behind its hull of competing phases."]}}